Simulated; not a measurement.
{"series": "Responses to fields and strains: Wurtzites with 4 Y on cation sites, in a cell of 48 formula units, as a film at -1% strain", "what_changes": "the host", "about": "These values are gathered from the members' own records, and the series may have further members that aren't given here. A pair of members is compared in the methods that have both. The methods disagree on it if two put it in opposite orders, each by more than any stated margin, and it's otherwise too close to tell if one is within that margin. Signs are counted likewise. A percentage is null where the mean size is within the margin. Agreement between methods doesn't show that they're right.", "quantities": [{"quantity": "the wurtzite phase's static permittivity along c", "methods_and_checks": [{"for": ["AlN", "Al0.75Sc0.25N", "Al0.67Sc0.33N"], "about": "DFT, for one domain at 0 K, from structures that the learned potential PET-MAD proposed. Each functional has its own relaxations. Against measurements, the static permittivity of stress-free cells in r²SCAN+rVV10 had errors of −35 to +15% (9 values) in AlN and its alloys."}, {"for": ["GaN"], "about": "DFT, for one domain at 0 K, from structures that the learned potential PET-MAD proposed. Each functional has its own relaxations. Against measurements, the static permittivity of stress-free cells in r²SCAN+rVV10 had errors of +0 to +1% (2 values) in GaN."}], "members": [{"member": "AlN", "r²SCAN+rVV10": 10.01, "r²SCAN": 10.05, "PBEsol": 10.67, "LDA": 10.41}, {"member": "GaN", "r²SCAN+rVV10": 11.34, "r²SCAN": 11.44, "PBEsol": 11.99, "LDA": 11.52}, {"member": "Al0.75Sc0.25N", "r²SCAN+rVV10": 12.67, "r²SCAN": 12.71, "PBEsol": 13.53, "LDA": 13.31}, {"member": "Al0.67Sc0.33N", "r²SCAN+rVV10": 13.26, "r²SCAN": 13.27, "PBEsol": 14.24, "LDA": 14.05}], "agreement": {"margin": 0.05, "all methods": {"on_each_member's_sign": {"agree": 4, "disagree": 0}, "on_each_pair's_order": {"agree": 6, "disagree": 0}}, "r²SCAN against r²SCAN+rVV10": {"on_each_member's_sign": {"agree": 4, "disagree": 0}, "on_each_pair's_order": {"agree": 6, "disagree": 0}, "mean_difference": 0.0475, "mean_absolute_difference_as_percent_of_the_mean_size": 0.4, "mean_absolute_difference_in_changes_between_members_as_percent_of_their_mean_size": 2.4}, "PBEsol against r²SCAN+rVV10": {"on_each_member's_sign": {"agree": 4, "disagree": 0}, "on_each_pair's_order": {"agree": 6, "disagree": 0}, "mean_difference": 0.788, "mean_absolute_difference_as_percent_of_the_mean_size": 6.7, "mean_absolute_difference_in_changes_between_members_as_percent_of_their_mean_size": 10.7}, "LDA against r²SCAN+rVV10": {"on_each_member's_sign": {"agree": 4, "disagree": 0}, "on_each_pair's_order": {"agree": 6, "disagree": 0}, "mean_difference": 0.503, "mean_absolute_difference_as_percent_of_the_mean_size": 4.3, "mean_absolute_difference_in_changes_between_members_as_percent_of_their_mean_size": 18.7}}}, {"quantity": "the wurtzite phase's e33, in C/m²", "methods_and_checks": [{"for": ["AlN", "Al0.75Sc0.25N", "Al0.67Sc0.33N"], "about": "DFT, for one domain at 0 K, from structures that the learned potential PET-MAD proposed. Each functional has its own relaxations. Against measurements, the constants e of stress-free cells in r²SCAN+rVV10 had errors of −13 to +24% (14 values) in AlN and its alloys."}, {"for": ["GaN"], "about": "DFT, for one domain at 0 K, from structures that the learned potential PET-MAD proposed. Each functional has its own relaxations. This quantity wasn't checked against measurements in GaN."}], "members": [{"member": "AlN", "r²SCAN+rVV10": 1.52, "r²SCAN": 1.47, "PBEsol": 1.59, "LDA": 1.66}, {"member": "GaN", "r²SCAN+rVV10": 0.96, "r²SCAN": 0.9, "PBEsol": 0.92, "LDA": 1.0}, {"member": "Al0.75Sc0.25N", "r²SCAN+rVV10": 2.12, "r²SCAN": 2.05, "PBEsol": 2.24, "LDA": 2.36}, {"member": "Al0.67Sc0.33N", "r²SCAN+rVV10": 2.28, "r²SCAN": 2.2, "PBEsol": 2.44, "LDA": 2.58}], "agreement": {"margin": 0.015, "all methods": {"on_each_member's_sign": {"agree": 4, "disagree": 0}, "on_each_pair's_order": {"agree": 6, "disagree": 0}}, "r²SCAN against r²SCAN+rVV10": {"on_each_member's_sign": {"agree": 4, "disagree": 0}, "on_each_pair's_order": {"agree": 6, "disagree": 0}, "mean_difference": -0.065, "mean_absolute_difference_as_percent_of_the_mean_size": 3.8, "mean_absolute_difference_in_changes_between_members_as_percent_of_their_mean_size": 2.2}, "PBEsol against r²SCAN+rVV10": {"on_each_member's_sign": {"agree": 4, "disagree": 0}, "on_each_pair's_order": {"agree": 6, "disagree": 0}, "mean_difference": 0.0775, "mean_absolute_difference_as_percent_of_the_mean_size": 5.7, "mean_absolute_difference_in_changes_between_members_as_percent_of_their_mean_size": 14.3}, "LDA against r²SCAN+rVV10": {"on_each_member's_sign": {"agree": 4, "disagree": 0}, "on_each_pair's_order": {"agree": 6, "disagree": 0}, "mean_difference": 0.18, "mean_absolute_difference_as_percent_of_the_mean_size": 10.5, "mean_absolute_difference_in_changes_between_members_as_percent_of_their_mean_size": 19.3}}}, {"quantity": "the wurtzite phase's d33 with its plane clamped, in pm/V", "methods_and_checks": [{"for": ["AlN", "Al0.75Sc0.25N", "Al0.67Sc0.33N"], "about": "DFT, for one domain at 0 K, from structures that the learned potential PET-MAD proposed. Each functional has its own relaxations. Against measurements, the constants d of stress-free cells in r²SCAN+rVV10 had errors of −22 to +28% (9 values) in AlN and its alloys."}, {"for": ["GaN"], "about": "DFT, for one domain at 0 K, from structures that the learned potential PET-MAD proposed. Each functional has its own relaxations. This quantity wasn't checked against measurements in GaN."}], "members": [{"member": "AlN", "r²SCAN+rVV10": 4.32, "r²SCAN": 4.2, "PBEsol": 4.92, "LDA": 4.9}, {"member": "GaN", "r²SCAN+rVV10": 2.74, "r²SCAN": 2.59, "PBEsol": 2.79, "LDA": 2.83}, {"member": "Al0.75Sc0.25N", "r²SCAN+rVV10": 8.72, "r²SCAN": 8.4, "PBEsol": 10.19, "LDA": 10.37}, {"member": "Al0.67Sc0.33N", "r²SCAN+rVV10": 10.55, "r²SCAN": 10.09, "PBEsol": 12.63, "LDA": 12.96}], "agreement": {"margin": 0.05, "all methods": {"on_each_member's_sign": {"agree": 4, "disagree": 0}, "on_each_pair's_order": {"agree": 6, "disagree": 0}}, "r²SCAN against r²SCAN+rVV10": {"on_each_member's_sign": {"agree": 4, "disagree": 0}, "on_each_pair's_order": {"agree": 6, "disagree": 0}, "mean_difference": -0.263, "mean_absolute_difference_as_percent_of_the_mean_size": 4.0, "mean_absolute_difference_in_changes_between_members_as_percent_of_their_mean_size": 4.3}, "PBEsol against r²SCAN+rVV10": {"on_each_member's_sign": {"agree": 4, "disagree": 0}, "on_each_pair's_order": {"agree": 6, "disagree": 0}, "mean_difference": 1.05, "mean_absolute_difference_as_percent_of_the_mean_size": 16.0, "mean_absolute_difference_in_changes_between_members_as_percent_of_their_mean_size": 25.0}, "LDA against r²SCAN+rVV10": {"on_each_member's_sign": {"agree": 4, "disagree": 0}, "on_each_pair's_order": {"agree": 6, "disagree": 0}, "mean_difference": 1.18, "mean_absolute_difference_as_percent_of_the_mean_size": 18.0, "mean_absolute_difference_in_changes_between_members_as_percent_of_their_mean_size": 28.9}}}, {"quantity": "the wurtzite phase's thickness coupling kt², in %", "methods_and_checks": [{"for": ["AlN", "Al0.75Sc0.25N", "Al0.67Sc0.33N"], "about": "DFT, for one domain at 0 K, from structures that the learned potential PET-MAD proposed. Each functional has its own relaxations. Against measurements, the coupling of stress-free cells in r²SCAN+rVV10 had errors of −4 to +94% (7 values) in AlN and its alloys."}, {"for": ["GaN"], "about": "DFT, for one domain at 0 K, from structures that the learned potential PET-MAD proposed. Each functional has its own relaxations. This quantity wasn't checked against measurements in GaN."}], "members": [{"member": "AlN", "r²SCAN+rVV10": 6.9, "r²SCAN": 6.5, "PBEsol": 7.7, "LDA": 8.1}, {"member": "GaN", "r²SCAN+rVV10": 2.6, "r²SCAN": 2.2, "PBEsol": 2.4, "LDA": 2.7}, {"member": "Al0.75Sc0.25N", "r²SCAN+rVV10": 14.1, "r²SCAN": 13.2, "PBEsol": 16.0, "LDA": 17.2}, {"member": "Al0.67Sc0.33N", "r²SCAN+rVV10": 17.0, "r²SCAN": 15.9, "PBEsol": 19.6, "LDA": 21.2}], "agreement": {"margin": 0.15, "all methods": {"on_each_member's_sign": {"agree": 4, "disagree": 0}, "on_each_pair's_order": {"agree": 6, "disagree": 0}}, "r²SCAN against r²SCAN+rVV10": {"on_each_member's_sign": {"agree": 4, "disagree": 0}, "on_each_pair's_order": {"agree": 6, "disagree": 0}, "mean_difference": -0.7, "mean_absolute_difference_as_percent_of_the_mean_size": 6.9, "mean_absolute_difference_in_changes_between_members_as_percent_of_their_mean_size": 5.2}, "PBEsol against r²SCAN+rVV10": {"on_each_member's_sign": {"agree": 4, "disagree": 0}, "on_each_pair's_order": {"agree": 6, "disagree": 0}, "mean_difference": 1.28, "mean_absolute_difference_as_percent_of_the_mean_size": 13.5, "mean_absolute_difference_in_changes_between_members_as_percent_of_their_mean_size": 18.8}, "LDA against r²SCAN+rVV10": {"on_each_member's_sign": {"agree": 4, "disagree": 0}, "on_each_pair's_order": {"agree": 6, "disagree": 0}, "mean_difference": 2.15, "mean_absolute_difference_as_percent_of_the_mean_size": 21.2, "mean_absolute_difference_in_changes_between_members_as_percent_of_their_mean_size": 28.2}}}, {"quantity": "the wurtzite phase's C33, in GPa", "methods_and_checks": [{"for": ["AlN", "Al0.75Sc0.25N", "Al0.67Sc0.33N"], "about": "DFT, for one domain at 0 K, from structures that the learned potential PET-MAD proposed. Each functional has its own relaxations. Against measurements, the stiffness of stress-free cells in r²SCAN+rVV10 had errors of −16 to +14% (19 values) in AlN and its alloys."}, {"for": ["GaN"], "about": "DFT, for one domain at 0 K, from structures that the learned potential PET-MAD proposed. Each functional has its own relaxations. Against measurements, the stiffness of stress-free cells in r²SCAN+rVV10 had errors of −2 to +5% (5 values) in GaN."}], "members": [{"member": "AlN", "r²SCAN+rVV10": 351.0, "r²SCAN": 350.0, "PBEsol": 324.0, "LDA": 339.0}, {"member": "GaN", "r²SCAN+rVV10": 350.0, "r²SCAN": 347.0, "PBEsol": 331.0, "LDA": 353.0}, {"member": "Al0.75Sc0.25N", "r²SCAN+rVV10": 243.0, "r²SCAN": 244.0, "PBEsol": 220.0, "LDA": 227.0}, {"member": "Al0.67Sc0.33N", "r²SCAN+rVV10": 216.0, "r²SCAN": 218.0, "PBEsol": 193.0, "LDA": 199.0}], "agreement": {"margin": 1.5, "all methods": {"on_each_member's_sign": {"agree": 4, "disagree": 0}, "on_each_pair's_order": {"agree": 5, "disagree": 1}}, "r²SCAN against r²SCAN+rVV10": {"on_each_member's_sign": {"agree": 4, "disagree": 0}, "on_each_pair's_order": {"agree": 5, "disagree": 0, "too_close_to_tell": 1}, "mean_difference": -0.25, "mean_absolute_difference_as_percent_of_the_mean_size": 0.6, "mean_absolute_difference_in_changes_between_members_as_percent_of_their_mean_size": 3.3}, "PBEsol against r²SCAN+rVV10": {"on_each_member's_sign": {"agree": 4, "disagree": 0}, "on_each_pair's_order": {"agree": 5, "disagree": 0, "too_close_to_tell": 1}, "mean_difference": -23.0, "mean_absolute_difference_as_percent_of_the_mean_size": 7.9, "mean_absolute_difference_in_changes_between_members_as_percent_of_their_mean_size": 4.7}, "LDA against r²SCAN+rVV10": {"on_each_member's_sign": {"agree": 4, "disagree": 0}, "on_each_pair's_order": {"agree": 5, "disagree": 0, "too_close_to_tell": 1}, "mean_difference": -10.5, "mean_absolute_difference_as_percent_of_the_mean_size": 4.1, "mean_absolute_difference_in_changes_between_members_as_percent_of_their_mean_size": 12.5}}}]}